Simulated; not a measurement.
{"formula": "IrSb3", "space_group": "Im-3", "property": "the elastic constants, and the bulk, shear and Young's moduli, in a hybrid", "method": {"name": "small strains in a hybrid, starting from the crystal as relaxed in PBE0", "program": "dft", "run_in": "PBE0", "as_run": ["The DFT code strained the relaxed crystal in PBE0. Its stresses are corrected for a coarse k-mesh by runs of r²SCAN."], "in_general": "The crystal is strained slightly along each independent direction, in the hybrid that relaxed it and its own magnetic order. Each cell's atoms are relaxed on a coarse k-mesh, and r²SCAN's change of stress on a fine one corrects for that, except in a magnetic or correlated insulator, or where a strain nearly closes r²SCAN's gap. The moduli are Hill's means at 0 K. The DFT code relaxes the crystal and each strained cell's atoms, and gives the stresses. Our own scripts combine them and fit the constants.", "caveats": ["Those differ slightly, which adds to the error of any difference between the runs, and can by itself fail a check."]}, "notes": ["The DFT code strained the relaxed crystal in PBE0. Its stresses are corrected for a coarse k-mesh by runs of r²SCAN."], "values": {"bulk_modulus_in_GPa": 116, "shear_modulus_in_GPa": 74, "Young's_modulus_in_GPa": 182}, "structure": {"cell": {"a": 9.27}, "sites": [["Ir", "8c", 0.25, 0.25, 0.25], ["Sb", "24g", 0, 0.1531, 0.3405]], "relaxed_in": "PBE0", "starting_structure": "a measured one from the Crystallography Open Database"}, "notes_on_the_results": {"notes": ["Elastic constants in GPa (atoms relaxed under strains of about 1%): C₁₁ = 234, C₁₂ = 57.0, C₄₄ = 65.1.", "A polycrystal, by Hill's mean: bulk modulus 116 GPa, shear modulus 73.7 GPa, Young's modulus 182 GPa, Poisson's ratio 0.24.", "Held at the hybrid's lattice and not its own, and with its atoms relaxed, r²SCAN gives a bulk modulus of 118 GPa and a shear modulus of 70.8 GPa."]}, "run_times": {"this_calculation": ["r²SCAN relaxation in a fixed cell for the elastic constants, 3 runs (16 atoms, 7×7×7 k-mesh): from 45 s to 2.8 min (both of those: 4 steps) on 16 vCPUs, summing to 5.2 min.", "PBE0 relaxation in a fixed cell for the elastic constants, 2 runs (16 atoms, 2×2×2 k-mesh, 4 steps): 20 to 25 s each on 16 vCPUs.", "r²SCAN single point for the elastic constants, 2 runs (16 atoms, 2×2×2 k-mesh): 6 s each on 4 vCPUs (AMD EPYC).", "r²SCAN single point for the elastic constants, 2 runs (16 atoms, 7×7×7 k-mesh): 17 to 30 s each on 16 vCPUs (AMD EPYC).", "Together these used 1.8 vCPU-hours."]}}